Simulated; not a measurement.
{"formula": "BaGe2F6", "space_group": "C2/c", "property": "refractive index and optical absorption", "method": {"name": "r²SCAN by independent particles, moved to HSE06's gap, without excitons, local fields, phonons or spin–orbit coupling", "program": "dft", "known_error": "In our tests on 54 crystals with direct gaps over 1.2 eV, it missed the refractive index measured below the gap by 3% on average, while Abbe numbers were about a quarter too high, and absorption near the edge was often only half the measured."}, "notes": ["The onsets rest on HSE06's gap, which is too narrow in such halides, and leave out excitons, which lower a real edge and so take back part of that error. In our tests on five, that gap lay from 1.5 eV under the measured edge of absorption to 0.3 above it.", "Coordinates of k are in the reciprocal axes of the conventional cell.", "The remaining notes are on the crystal's structure and ground state.", "The gap of a halide in r²SCAN is typically 25 to 35% too narrow, by our tests."], "structure": {"cell": {"a": 11.579, "b": 8.097, "c": 8.505, "beta": 126.75}, "sites": [["Ba", "4e", 0, 0.1492, 0.25], ["Ge", "8f", 0.1665, 0.3982, 0.7481], ["F", "8f", 0.1075, 0.3884, 0.1582], ["F", "8f", 0.141, 0.031, 0.0837], ["F", "8f", 0.1976, 0.3661, 0.5592]], "relaxed_in": "r²SCAN", "starting_structure": "a calculated one from the Alexandria database"}, "values": {"refractive_index_at_long_wavelengths": 1.6, "electronic_permittivity": 2.57, "refractive_index_at_589_nm": 1.63, "refractive_index_at_589_nm_by_polarisation": {"along b": 1.62, "at 18° from c": 1.62, "at 55° from a": 1.64}, "birefringence_at_long_wavelengths": 0.022, "birefringence_at_589_nm": 0.025, "abbe_number": 37, "onset_of_direct_absorption_at_1_per_μm_eV": 5.9, "onset_above_band_gap_eV": 0.15, "onset_of_direct_absorption_at_10_per_μm_eV": 5.99, "direct_absorption_at_589_nm_per_μm": 0, "efficiency_of_an_ideal_solar_cell_0.5_μm_thick_by_direct_absorption_percent": 0.0}, "ground_state": {"method": "r²SCAN", "program": "dft", "energy_above_hull_meV_per_atom": 60, "magnetic_order": "none"}, "notes_on_the_results": {"notes": ["Every transition is moved up by 0.76 eV, which makes the least direct gap 5.87 eV, as in HSE06. The band gap in HSE06 is 5.74 eV, and without phonons nothing is absorbed between the two.", "The transition across r²SCAN's least direct gap, at a point near k = (0.27, 0, −0.21), is weak: its Kane energy 2|p|²/m is 0.32 eV, as a mean over polarisations. The first transition at that point whose mean Kane energy is 1 eV or more lies 0.64 eV higher.", "Some polarisation reaches 1 per μm at 5.87 eV, and at 5.95 eV all of them do, a spread of 0.08 eV. The first polarisation lies along b and the last nearly perpendicular to the ab plane, 90° apart.", "Up to 13 eV, the mean ε₂, smoothed, has peaks of 4.6 at 7.0 eV and 2.4 at 11.7 eV."]}, "run_times": {"this_property": ["HSE06 single point with band energies (18 atoms, 16 k-points, bands at 5 k-points): 21 s on 16 vCPUs (AMD EPYC).", "r²SCAN single point with independent-particle optics, 2 runs (18 atoms, 60 k-points): 36 s (1 k-point for the optics, 49 empty bands) and 19 min (74 empty bands) on 4 vCPUs (AMD EPYC).", "Together these used 85 vCPU-minutes."]}}